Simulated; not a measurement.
{"formula": "Sr2YGaS5", "space_group": "Cmc2_1", "property": "Bader charges", "method": {"name": "r²SCAN, with Bader's analysis of the density", "program": "our DFT code", "known_error": "In our tests on over 100 crystals, our DFT code's and VASP's mean charges of an element differed by 0.01 e in the median, and by about 0.3 e at most, in perchlorates, where our DFT code's match a calculation with all the electrons."}, "notes": ["Sites are numbered by element in the order of the structure's list, and are given only where an element's atoms differ by 0.05 e or more.", "A Bader charge is not an oxidation state: in a salt it's usually smaller, and in an alloy it also counts how the atoms share the space.", "Our own script averages the atoms' charges, and gives any maximum of the density on a bond between two like atoms of a non-metal or metalloid to those atoms.", "The remaining notes are on the crystal's structure and ground state.", "The gap in r²SCAN is typically 20 to 30% too narrow, by our tests."], "values": {"mean_charges_e": {"Sr": 1.56, "Y": 2.02, "Ga": 1.27, "S": -1.28}, "charges_of_unlike_sites_e": {"S1": -1.06, "S2": -1.41, "S3": -1.29, "S4": -1.44, "S5": -1.2}, "mean_basin_volumes_Å3": {"Sr": 18.8, "Y": 14.3, "Ga": 12.5, "S": 30.4}}, "structure": {"cell": {"a": 3.94, "b": 17.787, "c": 12.364}, "sites": [["Sr", "4a", 0, 0.1158, 0], ["Sr", "4a", 0, 0.126, 0.3568], ["Y", "4a", 0, 0.2069, 0.6545], ["Ga", "4a", 0, 0.4439, 0.2515], ["S", "4a", 0, 0.0438, 0.6482], ["S", "4a", 0, 0.2935, 0.0069], ["S", "4a", 0, 0.319, 0.3097], ["S", "4a", 0, 0.3542, 0.6755], ["S", "4a", 0, 0.4975, 0.9094]], "relaxed_in": "r²SCAN", "starting_structure": "a calculated one from the Alexandria database"}, "ground_state": {"method": "r²SCAN", "program": "our DFT code", "energy_above_hull_meV_per_atom": 19, "magnetic_order": "none"}, "run_times": {"this_property": ["Our DFT code, r²SCAN single point with Bader charges (18 atoms, 120 k-points): 51 s on 4 vCPUs (AMD EPYC)."]}}